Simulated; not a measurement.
{"series": "C2H5* → C2H4* + H*, on the clean faces of conductors", "what_changes": "the face", "about": "These values are gathered from the members' own records, and the series may have further members that aren't given here. A pair of members is compared in the methods that have both. The methods disagree on it if two put it in opposite orders, each by more than any stated margin, and it's otherwise too close to tell if one is within that margin. Signs are counted likewise. A percentage is null where the mean size is within the margin. Agreement between methods doesn't show that they're right.", "quantities": [{"quantity": "the reaction's energy, in eV", "methods_and_checks": ["Plane-wave PAW DFT. rev-vdW-DF2 made the structures and vibrations, from starts that learned potentials proposed, and r²SCAN+rVV10, optB88-vdW and RPBE are single points on those structures. optB88-vdW is close kin to rev-vdW-DF2, so their agreement shows little, and RPBE has no dispersion, so it binds large fragments too weakly. A star marks what is adsorbed. Each fragment is alone in its cell on a clean face, where a film that grows is crowded and rough. Energies are electronic, with no zero-point energy unless they say so. Against 9 binding energies of H, O and small molecules on Ru, Rh and Ir, derived from measurements, the mean absolute error was 0.33 eV (29% of the mean size) in rev-vdW-DF2, 0.49 (43%) in r²SCAN+rVV10, 0.33 (29%) in optB88-vdW and 0.29 (25%) in RPBE. In rev-vdW-DF2, all of them were too strong. RPBE's error is mostly that of NH₃ and two alkanes, which it binds too weakly or not at all. In rev-vdW-DF2, 7 differences between them of over 0.2 eV (0.61 on average) were 25% off, and 100% had the right sign. So rev-vdW-DF2 missed our pass mark (0.2 eV and 25%, with differences under 50% off and 85% right in sign). Trends between faces are barely tested. No measured case had a halogen, a precursor or a large ligand, or was on Mo or a compound."], "members": [{"member": "Al₃Sc(111)", "rev-vdW-DF2": 0.0, "r²SCAN+rVV10": -0.04, "optB88-vdW": -0.01, "RPBE": 0.17}, {"member": "Al₃Ta(110)", "rev-vdW-DF2": 0.79, "r²SCAN+rVV10": 0.89, "optB88-vdW": 0.76, "RPBE": 0.91}, {"member": "Al₃Ti(110)", "rev-vdW-DF2": 0.53, "r²SCAN+rVV10": 0.55, "optB88-vdW": 0.56, "RPBE": 0.93}, {"member": "C49-TiSi₂(021)", "rev-vdW-DF2": 0.37, "r²SCAN+rVV10": 0.28, "optB88-vdW": 0.41, "RPBE": 0.5}, {"member": "C54-TiSi₂(111)", "rev-vdW-DF2": 0.37, "r²SCAN+rVV10": 0.37, "optB88-vdW": 0.43, "RPBE": 0.64}, {"member": "C54-TiSi₂(131)", "rev-vdW-DF2": 0.14, "r²SCAN+rVV10": 0.18, "optB88-vdW": 0.18, "RPBE": 0.28}, {"member": "Co(0001)", "rev-vdW-DF2": -0.35, "r²SCAN+rVV10": -0.27, "optB88-vdW": -0.32, "RPBE": -0.24}, {"member": "CoAl(110)", "rev-vdW-DF2": -0.72, "r²SCAN+rVV10": -0.82, "optB88-vdW": -0.62, "RPBE": -0.54}, {"member": "CoSi(100)", "rev-vdW-DF2": 0.06, "r²SCAN+rVV10": 0.11, "optB88-vdW": 0.1, "RPBE": 0.14}, {"member": "CoSi₂(110)", "rev-vdW-DF2": -0.11, "r²SCAN+rVV10": -0.25, "optB88-vdW": -0.09, "RPBE": 0.0}, {"member": "CoSi₂(111)", "rev-vdW-DF2": 0.51, "r²SCAN+rVV10": 0.3, "optB88-vdW": 0.68, "RPBE": 0.68}, {"member": "CsCl-type RuSi(110)", "rev-vdW-DF2": -0.08, "r²SCAN+rVV10": -0.1, "optB88-vdW": 0.12, "RPBE": 0.23}, {"member": "Cu(111)", "rev-vdW-DF2": 0.1, "r²SCAN+rVV10": 0.03, "optB88-vdW": 0.12, "RPBE": 0.2}, {"member": "D0₂₃-ZrAl₃(110)", "rev-vdW-DF2": 0.09, "r²SCAN+rVV10": 0.12, "optB88-vdW": 0.08, "RPBE": 0.23}, {"member": "HfN(100)", "rev-vdW-DF2": 0.37, "r²SCAN+rVV10": 0.09, "optB88-vdW": 0.22, "RPBE": 0.31}, {"member": "HfSi(210)", "rev-vdW-DF2": 0.16, "r²SCAN+rVV10": 0.21, "optB88-vdW": 0.14, "RPBE": 0.25}, {"member": "Ir(100)", "rev-vdW-DF2": -0.59, "r²SCAN+rVV10": -0.7, "optB88-vdW": -0.51, "RPBE": -0.41}, {"member": "Ir(111)", "rev-vdW-DF2": -0.31, "r²SCAN+rVV10": -0.38, "optB88-vdW": -0.25, "RPBE": -0.13}, {"member": "Ir(211)", "rev-vdW-DF2": -0.71, "r²SCAN+rVV10": -0.77, "optB88-vdW": -0.67, "RPBE": -0.59}, {"member": "IrAl(110)", "rev-vdW-DF2": -0.64, "r²SCAN+rVV10": -0.8, "optB88-vdW": -0.52, "RPBE": -0.49}, {"member": "IrSi(011)", "rev-vdW-DF2": 0.46, "r²SCAN+rVV10": 0.32, "optB88-vdW": 0.6, "RPBE": 0.73}, {"member": "MnP-type RhSi(011)", "rev-vdW-DF2": 0.59, "r²SCAN+rVV10": 0.6, "optB88-vdW": 0.55, "RPBE": 0.63}, {"member": "Mo(110)", "rev-vdW-DF2": -0.55, "r²SCAN+rVV10": -0.61, "optB88-vdW": -0.51, "RPBE": -0.42}, {"member": "Mo(111)", "rev-vdW-DF2": -0.38, "r²SCAN+rVV10": -0.41, "optB88-vdW": -0.33, "RPBE": -0.29}, {"member": "Mo(321)", "rev-vdW-DF2": -0.42, "r²SCAN+rVV10": -0.5, "optB88-vdW": -0.27, "RPBE": 0.02}, {"member": "Mo₃Si(110)", "rev-vdW-DF2": 0.7, "r²SCAN+rVV10": 0.74, "optB88-vdW": 0.8, "RPBE": 0.97}, {"member": "Mo₅Si₃(110)", "rev-vdW-DF2": -0.35, "r²SCAN+rVV10": -0.42, "optB88-vdW": -0.32, "RPBE": -0.24}, {"member": "NbSi₂(10-12)", "rev-vdW-DF2": 0.23, "r²SCAN+rVV10": 0.18, "optB88-vdW": 0.26, "RPBE": 0.39}, {"member": "Ni(111)", "rev-vdW-DF2": -0.36, "r²SCAN+rVV10": -0.33, "optB88-vdW": -0.3, "RPBE": -0.17}, {"member": "NiAl(100)", "rev-vdW-DF2": -0.39, "r²SCAN+rVV10": -0.39, "optB88-vdW": -0.44, "RPBE": -0.24}, {"member": "NiAl(110)", "rev-vdW-DF2": 0.06, "r²SCAN+rVV10": -0.15, "optB88-vdW": 0.21, "RPBE": 0.27}, {"member": "NiSi(010)", "rev-vdW-DF2": -0.43, "r²SCAN+rVV10": -0.63, "optB88-vdW": -0.4, "RPBE": -0.22}, {"member": "NiSi(111)", "rev-vdW-DF2": -0.17, "r²SCAN+rVV10": -0.29, "optB88-vdW": -0.16, "RPBE": -0.04}, {"member": "NiSi₂(111)", "rev-vdW-DF2": 0.57, "r²SCAN+rVV10": 0.53, "optB88-vdW": 0.54, "RPBE": 0.65}, {"member": "Ni₂Al₃(10-11)", "rev-vdW-DF2": -0.2, "r²SCAN+rVV10": -0.19, "optB88-vdW": -0.26, "RPBE": -0.14}, {"member": "Pt(111)", "rev-vdW-DF2": -0.29, "r²SCAN+rVV10": -0.41, "optB88-vdW": -0.17, "RPBE": -0.06}, {"member": "PtSi(011)", "rev-vdW-DF2": -0.13, "r²SCAN+rVV10": -0.3, "optB88-vdW": -0.1, "RPBE": -0.13}, {"member": "Rh(100)", "rev-vdW-DF2": -0.43, "r²SCAN+rVV10": -0.48, "optB88-vdW": -0.41, "RPBE": -0.3}, {"member": "Rh(111)", "rev-vdW-DF2": -0.37, "r²SCAN+rVV10": -0.46, "optB88-vdW": -0.28, "RPBE": -0.21}, {"member": "Rh(211)", "rev-vdW-DF2": -0.42, "r²SCAN+rVV10": -0.5, "optB88-vdW": -0.37, "RPBE": -0.29}, {"member": "RhAl(110)", "rev-vdW-DF2": -0.51, "r²SCAN+rVV10": -0.65, "optB88-vdW": -0.4, "RPBE": -0.33}, {"member": "Ru(0001)", "rev-vdW-DF2": -0.46, "r²SCAN+rVV10": -0.55, "optB88-vdW": -0.34, "RPBE": -0.21}, {"member": "Ru(10-11)", "rev-vdW-DF2": -0.48, "r²SCAN+rVV10": -0.56, "optB88-vdW": -0.41, "RPBE": -0.31}, {"member": "Ru(10-15)", "rev-vdW-DF2": -0.53, "r²SCAN+rVV10": -0.58, "optB88-vdW": -0.53, "RPBE": -0.48}, {"member": "RuAl(100)", "rev-vdW-DF2": 0.47, "r²SCAN+rVV10": 0.74, "optB88-vdW": 0.39, "RPBE": 0.5}, {"member": "RuAl(110)", "rev-vdW-DF2": -0.46, "r²SCAN+rVV10": -0.48, "optB88-vdW": -0.45, "RPBE": -0.42}, {"member": "ScSi(010)", "rev-vdW-DF2": 0.42, "r²SCAN+rVV10": 0.45, "optB88-vdW": 0.36, "RPBE": 0.42}, {"member": "TaSi₂(10-12)", "rev-vdW-DF2": 0.32, "r²SCAN+rVV10": 0.25, "optB88-vdW": 0.36, "RPBE": 0.5}, {"member": "TiN(100)", "rev-vdW-DF2": 0.9, "r²SCAN+rVV10": 0.98, "optB88-vdW": 0.86, "RPBE": 0.99}, {"member": "TiSi(210)", "rev-vdW-DF2": 0.29, "r²SCAN+rVV10": 0.32, "optB88-vdW": 0.34, "RPBE": 0.59}, {"member": "Ti₅Si₃(0001)", "note": "C2H5* has no spin in r²SCAN+rVV10, which would make the slab a stronger magnet. Its energy includes rev-vdW-DF2's change with spin less the clean slab's, of -0.03 eV. C2H5* had the program's warning on its electronic state: changed order, unconfirmed state. C2H4* has no spin in r²SCAN+rVV10, which would make the slab a stronger magnet. Its energy includes rev-vdW-DF2's change with spin less the clean slab's, of -0.02 eV. C2H4* had the program's warning on its electronic state: unconfirmed state. H* has no spin in r²SCAN+rVV10, which would make the slab a stronger magnet. Its energy includes rev-vdW-DF2's change with spin less the clean slab's, of -0.03 eV. H* had the program's warning on its electronic state: changed order, unconfirmed state.", "rev-vdW-DF2": -0.72, "r²SCAN+rVV10": -0.78, "optB88-vdW": -0.7, "RPBE": -0.59}, {"member": "W(110)", "rev-vdW-DF2": -0.65, "r²SCAN+rVV10": -0.79, "optB88-vdW": -0.59, "RPBE": -0.55}, {"member": "ZrSi₂(021)", "rev-vdW-DF2": 0.27, "r²SCAN+rVV10": 0.21, "optB88-vdW": 0.33, "RPBE": 0.47}, {"member": "hexagonal MoSi₂(10-11)", "rev-vdW-DF2": -0.13, "r²SCAN+rVV10": -0.24, "optB88-vdW": -0.09, "RPBE": 0.01}, {"member": "tetragonal MoSi₂(110)", "rev-vdW-DF2": -0.15, "r²SCAN+rVV10": -0.23, "optB88-vdW": 0.0, "RPBE": 0.22}, {"member": "tetragonal MoSi₂(112)", "rev-vdW-DF2": 0.3, "r²SCAN+rVV10": 0.23, "optB88-vdW": 0.31, "RPBE": 0.48}, {"member": "tetragonal WSi₂(112)", "rev-vdW-DF2": 0.23, "r²SCAN+rVV10": 0.14, "optB88-vdW": 0.25, "RPBE": 0.41}, {"member": "β-Mo₂N(001)", "rev-vdW-DF2": -0.39, "r²SCAN+rVV10": -0.29, "optB88-vdW": -0.22, "RPBE": 0.05}, {"member": "γ-TiAl(110)", "rev-vdW-DF2": 0.22, "r²SCAN+rVV10": 0.14, "optB88-vdW": 0.35, "RPBE": 0.82}, {"member": "δ-Ni₂Si(100)", "rev-vdW-DF2": -0.16, "r²SCAN+rVV10": -0.14, "optB88-vdW": -0.11, "RPBE": -0.19}, {"member": "ε-TaN(10-11)", "rev-vdW-DF2": -0.78, "r²SCAN+rVV10": -0.86, "optB88-vdW": -0.8, "RPBE": -0.72}, {"member": "η₂-CuAl(001)", "rev-vdW-DF2": 0.14, "r²SCAN+rVV10": 0.28, "optB88-vdW": 0.04, "RPBE": 0.29}, {"member": "θ-CuAl₂(001)", "rev-vdW-DF2": 0.22, "r²SCAN+rVV10": 0.1, "optB88-vdW": 0.17, "RPBE": 0.35}, {"member": "θ-CuAl₂(101)", "rev-vdW-DF2": 0.65, "r²SCAN+rVV10": 0.65, "optB88-vdW": 0.63, "RPBE": 0.85}], "agreement": {"margin": 0.05, "all methods but RPBE": {"on_each_member's_sign": {"agree": 58, "disagree": 2, "too_close_to_tell": 4}, "on_each_pair's_order": {"agree": 1702, "disagree": 61, "too_close_to_tell": 253}}, "all methods": {"on_each_member's_sign": {"agree": 53, "disagree": 3, "too_close_to_tell": 8}, "on_each_pair's_order": {"agree": 1646, "disagree": 119, "too_close_to_tell": 251}}, "r²SCAN+rVV10 against rev-vdW-DF2": {"on_each_member's_sign": {"agree": 61, "disagree": 1, "too_close_to_tell": 2}, "on_each_pair's_order": {"agree": 1772, "disagree": 29, "too_close_to_tell": 215}, "mean_difference": -0.048, "mean_absolute_difference_as_percent_of_the_mean_size": 21.9, "mean_absolute_difference_in_changes_between_members_as_percent_of_their_mean_size": 20.1}, "optB88-vdW against rev-vdW-DF2": {"on_each_member's_sign": {"agree": 60, "disagree": 1, "too_close_to_tell": 3}, "on_each_pair's_order": {"agree": 1792, "disagree": 14, "too_close_to_tell": 210}, "mean_difference": 0.0389, "mean_absolute_difference_as_percent_of_the_mean_size": 16.6, "mean_absolute_difference_in_changes_between_members_as_percent_of_their_mean_size": 15.5}, "RPBE against rev-vdW-DF2": {"on_each_member's_sign": {"agree": 56, "disagree": 2, "too_close_to_tell": 6}, "on_each_pair's_order": {"agree": 1743, "disagree": 52, "too_close_to_tell": 221}, "mean_difference": 0.163, "mean_absolute_difference_as_percent_of_the_mean_size": 43.5, "mean_absolute_difference_in_changes_between_members_as_percent_of_their_mean_size": 23.7}}}, {"quantity": "the barrier, as the rise from the reactants to the highest of them, the top and the products, in eV", "methods_and_checks": ["Plane-wave PAW DFT. rev-vdW-DF2 made the structures and vibrations, from starts that learned potentials proposed, and r²SCAN+rVV10, optB88-vdW and RPBE are single points on those structures. optB88-vdW is close kin to rev-vdW-DF2, so their agreement shows little, and RPBE has no dispersion, so it binds large fragments too weakly. A star marks what is adsorbed. Each fragment is alone in its cell on a clean face, where a film that grows is crowded and rough. Energies are electronic, with no zero-point energy unless they say so. Against 15 barriers of small molecules on Ru, Rh, Ir and NiAl, derived from measurements (three are those of functionals that match molecular beams, one of them RPBE), the mean absolute error was 0.41 eV (46% of the mean size) in rev-vdW-DF2, 0.50 (55%) in r²SCAN+rVV10, 0.35 (39%) in optB88-vdW and 0.16 (18%) in RPBE. On average rev-vdW-DF2 put the 7 from the gas 0.56 eV (77%) too low, the 5 splittings on the surface 0.29 eV (31%) too low and the 3 recombinations 0.28 eV (22%) too high. In rev-vdW-DF2, 29 differences between them of over 0.2 eV (0.87 on average) were 58% off, and 86% had the right sign. So rev-vdW-DF2 missed our pass mark (0.2 eV and 25%, with differences under 50% off and 85% right in sign). RPBE met it. Trends between faces are barely tested. No measured case had a halogen, a precursor or a large ligand, or was on Mo or a silicide."], "members": [{"member": "Al₃Sc(111)", "rev-vdW-DF2": 0.81, "r²SCAN+rVV10": 0.92, "optB88-vdW": 0.8, "RPBE": 0.78}, {"member": "Al₃Ta(110)", "rev-vdW-DF2": 1.28, "r²SCAN+rVV10": 1.37, "optB88-vdW": 1.27, "RPBE": 1.33}, {"member": "Al₃Ti(110)", "rev-vdW-DF2": 1.28, "r²SCAN+rVV10": 1.33, "optB88-vdW": 1.34, "RPBE": 1.48}, {"member": "C49-TiSi₂(021)", "rev-vdW-DF2": 1.59, "r²SCAN+rVV10": 1.71, "optB88-vdW": 1.63, "RPBE": 1.77}, {"member": "C54-TiSi₂(111)", "rev-vdW-DF2": 1.36, "r²SCAN+rVV10": 1.46, "optB88-vdW": 1.39, "RPBE": 1.46}, {"member": "C54-TiSi₂(131)", "rev-vdW-DF2": 0.63, "r²SCAN+rVV10": 0.76, "optB88-vdW": 0.64, "RPBE": 0.68}, {"member": "Co(0001)", "rev-vdW-DF2": 0.17, "r²SCAN+rVV10": 0.26, "optB88-vdW": 0.23, "RPBE": 0.28}, {"member": "CoAl(110)", "rev-vdW-DF2": 0.17, "r²SCAN+rVV10": 0.14, "optB88-vdW": 0.28, "RPBE": 0.32}, {"member": "CoSi(100)", "rev-vdW-DF2": 0.64, "r²SCAN+rVV10": 0.7, "optB88-vdW": 0.75, "RPBE": 0.76}, {"member": "CoSi₂(110)", "rev-vdW-DF2": 0.71, "r²SCAN+rVV10": 0.57, "optB88-vdW": 0.88, "RPBE": 0.86}, {"member": "CoSi₂(111)", "rev-vdW-DF2": 1.27, "r²SCAN+rVV10": 1.19, "optB88-vdW": 1.4, "RPBE": 1.43}, {"member": "CsCl-type RuSi(110)", "rev-vdW-DF2": 0.75, "r²SCAN+rVV10": 0.77, "optB88-vdW": 1.0, "RPBE": 1.06}, {"member": "Cu(111)", "rev-vdW-DF2": 0.73, "r²SCAN+rVV10": 0.69, "optB88-vdW": 0.81, "RPBE": 0.87}, {"member": "D0₂₃-ZrAl₃(110)", "rev-vdW-DF2": 1.21, "r²SCAN+rVV10": 1.26, "optB88-vdW": 1.28, "RPBE": 1.35}, {"member": "HfN(100)", "rev-vdW-DF2": 1.11, "r²SCAN+rVV10": 1.23, "optB88-vdW": 1.09, "RPBE": 1.19}, {"member": "HfSi(210)", "rev-vdW-DF2": 0.43, "r²SCAN+rVV10": 0.48, "optB88-vdW": 0.44, "RPBE": 0.54}, {"member": "Ir(100)", "rev-vdW-DF2": 0.25, "r²SCAN+rVV10": 0.21, "optB88-vdW": 0.35, "RPBE": 0.4}, {"member": "Ir(111)", "rev-vdW-DF2": 0.41, "r²SCAN+rVV10": 0.36, "optB88-vdW": 0.52, "RPBE": 0.57}, {"member": "Ir(211)", "rev-vdW-DF2": 0.31, "r²SCAN+rVV10": 0.33, "optB88-vdW": 0.35, "RPBE": 0.37}, {"member": "IrAl(110)", "rev-vdW-DF2": 0.55, "r²SCAN+rVV10": 0.49, "optB88-vdW": 0.68, "RPBE": 0.7}, {"member": "IrSi(011)", "rev-vdW-DF2": 1.3, "r²SCAN+rVV10": 1.37, "optB88-vdW": 1.36, "RPBE": 1.41}, {"member": "MnP-type RhSi(011)", "rev-vdW-DF2": 1.29, "r²SCAN+rVV10": 1.36, "optB88-vdW": 1.41, "RPBE": 1.52}, {"member": "Mo(110)", "rev-vdW-DF2": 0.3, "r²SCAN+rVV10": 0.33, "optB88-vdW": 0.34, "RPBE": 0.35}, {"member": "Mo(111)", "rev-vdW-DF2": 0.45, "r²SCAN+rVV10": 0.51, "optB88-vdW": 0.5, "RPBE": 0.44}, {"member": "Mo(321)", "rev-vdW-DF2": 0.19, "r²SCAN+rVV10": 0.19, "optB88-vdW": 0.22, "RPBE": 0.21}, {"member": "Mo₃Si(110)", "rev-vdW-DF2": 1.15, "r²SCAN+rVV10": 1.23, "optB88-vdW": 1.23, "RPBE": 1.35}, {"member": "Mo₅Si₃(110)", "rev-vdW-DF2": 1.15, "r²SCAN+rVV10": 1.22, "optB88-vdW": 1.24, "RPBE": 1.39}, {"member": "NbSi₂(10-12)", "rev-vdW-DF2": 1.44, "r²SCAN+rVV10": 1.61, "optB88-vdW": 1.49, "RPBE": 1.68}, {"member": "Ni(111)", "rev-vdW-DF2": 0.23, "r²SCAN+rVV10": 0.29, "optB88-vdW": 0.31, "RPBE": 0.4}, {"member": "NiAl(100)", "rev-vdW-DF2": 1.01, "r²SCAN+rVV10": 1.05, "optB88-vdW": 1.07, "RPBE": 1.19}, {"member": "NiAl(110)", "rev-vdW-DF2": 0.78, "r²SCAN+rVV10": 0.64, "optB88-vdW": 0.94, "RPBE": 0.94}, {"member": "NiSi(010)", "rev-vdW-DF2": 1.3, "r²SCAN+rVV10": 1.35, "optB88-vdW": 1.39, "RPBE": 1.47}, {"member": "NiSi(111)", "rev-vdW-DF2": 1.52, "r²SCAN+rVV10": 1.53, "optB88-vdW": 1.62, "RPBE": 1.66}, {"member": "NiSi₂(111)", "rev-vdW-DF2": 1.76, "r²SCAN+rVV10": 1.9, "optB88-vdW": 1.75, "RPBE": 1.77}, {"member": "Ni₂Al₃(10-11)", "rev-vdW-DF2": 1.25, "r²SCAN+rVV10": 1.35, "optB88-vdW": 1.23, "RPBE": 1.29}, {"member": "Pt(111)", "rev-vdW-DF2": 0.61, "r²SCAN+rVV10": 0.56, "optB88-vdW": 0.73, "RPBE": 0.82}, {"member": "PtSi(011)", "rev-vdW-DF2": 1.56, "r²SCAN+rVV10": 1.63, "optB88-vdW": 1.59, "RPBE": 1.55}, {"member": "Rh(100)", "rev-vdW-DF2": 0.23, "r²SCAN+rVV10": 0.21, "optB88-vdW": 0.28, "RPBE": 0.3}, {"member": "Rh(111)", "rev-vdW-DF2": 0.36, "r²SCAN+rVV10": 0.32, "optB88-vdW": 0.48, "RPBE": 0.51}, {"member": "Rh(211)", "rev-vdW-DF2": 0.16, "r²SCAN+rVV10": 0.13, "optB88-vdW": 0.25, "RPBE": 0.26}, {"member": "RhAl(110)", "rev-vdW-DF2": 0.48, "r²SCAN+rVV10": 0.41, "optB88-vdW": 0.6, "RPBE": 0.62}, {"member": "Ru(0001)", "rev-vdW-DF2": 0.22, "r²SCAN+rVV10": 0.18, "optB88-vdW": 0.33, "RPBE": 0.41}, {"member": "Ru(10-11)", "rev-vdW-DF2": 0.23, "r²SCAN+rVV10": 0.21, "optB88-vdW": 0.31, "RPBE": 0.36}, {"member": "Ru(10-15)", "rev-vdW-DF2": 0.1, "r²SCAN+rVV10": 0.1, "optB88-vdW": 0.12, "RPBE": 0.12}, {"member": "RuAl(100)", "rev-vdW-DF2": 1.22, "r²SCAN+rVV10": 1.33, "optB88-vdW": 1.21, "RPBE": 1.26}, {"member": "RuAl(110)", "rev-vdW-DF2": 0.1, "r²SCAN+rVV10": 0.11, "optB88-vdW": 0.13, "RPBE": 0.11}, {"member": "ScSi(010)", "rev-vdW-DF2": 0.87, "r²SCAN+rVV10": 0.96, "optB88-vdW": 0.85, "RPBE": 0.8}, {"member": "TaSi₂(10-12)", "rev-vdW-DF2": 1.13, "r²SCAN+rVV10": 1.18, "optB88-vdW": 1.19, "RPBE": 1.18}, {"member": "TiN(100)", "rev-vdW-DF2": 1.22, "r²SCAN+rVV10": 1.35, "optB88-vdW": 1.21, "RPBE": 1.31}, {"member": "TiSi(210)", "rev-vdW-DF2": 0.63, "r²SCAN+rVV10": 0.71, "optB88-vdW": 0.65, "RPBE": 0.76}, {"member": "Ti₅Si₃(0001)", "note": "C2H5* has no spin in r²SCAN+rVV10, which would make the slab a stronger magnet. Its energy includes rev-vdW-DF2's change with spin less the clean slab's, of -0.03 eV. C2H5* had the program's warning on its electronic state: changed order, unconfirmed state. C2H4* has no spin in r²SCAN+rVV10, which would make the slab a stronger magnet. Its energy includes rev-vdW-DF2's change with spin less the clean slab's, of -0.02 eV. C2H4* had the program's warning on its electronic state: unconfirmed state. H* has no spin in r²SCAN+rVV10, which would make the slab a stronger magnet. Its energy includes rev-vdW-DF2's change with spin less the clean slab's, of -0.03 eV. H* had the program's warning on its electronic state: changed order, unconfirmed state. The top has no spin in r²SCAN+rVV10, which would make the slab a stronger magnet. Its energy includes rev-vdW-DF2's change with spin less the clean slab's, of -0.05 eV. The top had the program's warning on its electronic state: unconfirmed state. ", "rev-vdW-DF2": 0.85, "r²SCAN+rVV10": 0.94, "optB88-vdW": 0.88, "RPBE": 0.9}, {"member": "W(110)", "rev-vdW-DF2": 0.26, "r²SCAN+rVV10": 0.26, "optB88-vdW": 0.31, "RPBE": 0.31}, {"member": "ZrSi₂(021)", "rev-vdW-DF2": 1.58, "r²SCAN+rVV10": 1.69, "optB88-vdW": 1.62, "RPBE": 1.75}, {"member": "hexagonal MoSi₂(10-11)", "note": "The top moves an atom of the slab by 0.81 Å, so it doesn't simply lie on the face as that was cut.", "rev-vdW-DF2": 1.3, "r²SCAN+rVV10": 1.33, "optB88-vdW": 1.36, "RPBE": 1.59}, {"member": "tetragonal MoSi₂(110)", "rev-vdW-DF2": 0.56, "r²SCAN+rVV10": 0.62, "optB88-vdW": 0.68, "RPBE": 0.74}, {"member": "tetragonal MoSi₂(112)", "rev-vdW-DF2": 1.82, "r²SCAN+rVV10": 1.97, "optB88-vdW": 1.83, "RPBE": 1.93}, {"member": "tetragonal WSi₂(112)", "rev-vdW-DF2": 1.84, "r²SCAN+rVV10": 1.99, "optB88-vdW": 1.85, "RPBE": 1.94}, {"member": "β-Mo₂N(001)", "rev-vdW-DF2": 0.4, "r²SCAN+rVV10": 0.52, "optB88-vdW": 0.48, "RPBE": 0.57}, {"member": "γ-TiAl(110)", "rev-vdW-DF2": 0.95, "r²SCAN+rVV10": 0.97, "optB88-vdW": 1.0, "RPBE": 1.17}, {"member": "δ-Ni₂Si(100)", "rev-vdW-DF2": 0.24, "r²SCAN+rVV10": 0.23, "optB88-vdW": 0.35, "RPBE": 0.23}, {"member": "ε-TaN(10-11)", "rev-vdW-DF2": 0.39, "r²SCAN+rVV10": 0.44, "optB88-vdW": 0.37, "RPBE": 0.31}, {"member": "η₂-CuAl(001)", "rev-vdW-DF2": 1.32, "r²SCAN+rVV10": 1.39, "optB88-vdW": 1.36, "RPBE": 1.49}, {"member": "θ-CuAl₂(001)", "rev-vdW-DF2": 1.27, "r²SCAN+rVV10": 1.38, "optB88-vdW": 1.26, "RPBE": 1.34}, {"member": "θ-CuAl₂(101)", "rev-vdW-DF2": 1.35, "r²SCAN+rVV10": 1.48, "optB88-vdW": 1.39, "RPBE": 1.42}], "agreement": {"margin": 0.05, "all methods but RPBE": {"on_each_member's_sign": {"agree": 64, "disagree": 0}, "on_each_pair's_order": {"agree": 1740, "disagree": 35, "too_close_to_tell": 241}}, "all methods": {"on_each_member's_sign": {"agree": 64, "disagree": 0}, "on_each_pair's_order": {"agree": 1705, "disagree": 68, "too_close_to_tell": 243}}, "r²SCAN+rVV10 against rev-vdW-DF2": {"on_each_member's_sign": {"agree": 64, "disagree": 0}, "on_each_pair's_order": {"agree": 1805, "disagree": 10, "too_close_to_tell": 201}, "mean_difference": 0.0427, "mean_absolute_difference_as_percent_of_the_mean_size": 8.2, "mean_absolute_difference_in_changes_between_members_as_percent_of_their_mean_size": 13.7}, "optB88-vdW against rev-vdW-DF2": {"on_each_member's_sign": {"agree": 64, "disagree": 0}, "on_each_pair's_order": {"agree": 1804, "disagree": 6, "too_close_to_tell": 206}, "mean_difference": 0.0605, "mean_absolute_difference_as_percent_of_the_mean_size": 7.7, "mean_absolute_difference_in_changes_between_members_as_percent_of_their_mean_size": 10.3}, "RPBE against rev-vdW-DF2": {"on_each_member's_sign": {"agree": 64, "disagree": 0}, "on_each_pair's_order": {"agree": 1774, "disagree": 27, "too_close_to_tell": 215}, "mean_difference": 0.114, "mean_absolute_difference_as_percent_of_the_mean_size": 14.3, "mean_absolute_difference_in_changes_between_members_as_percent_of_their_mean_size": 15.9}}}]}